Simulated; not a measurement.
{"formula": "TiWIr6", "space_group": "P-6m2", "property": "orbital make-up of the electronic states", "method": {"name": "r²SCAN, with Löwdin's projections of the states", "program": "our DFT code", "known_error": "In our tests on 61 crystals, our DFT code and VASP agreed within 0.05 eV on a centre and 1 point on a share nine times in ten, but another choice of orbitals often changes a share by 10 to 60% of itself, and typically moves a centre by 0.1 eV, or by 0.3 for an early metal's d and 0.7 for a metal's p."}, "notes": ["Our DFT code projects the states on free atoms' orbitals, made orthogonal by Löwdin's method, and our own script averages over energy, so counts and shares are approximate.", "A shell's centre is the mean energy of the middle 80% of its filled states, over all its element's atoms, and its marks are the means around their 10% and 90% points. Its count includes its share of the bonds, so a formally empty shell has one too.", "Energies are from the Fermi level, and states are counted down to −12 eV, or −17 for Ti 3d and W 5d. A shell may have gaps between its marks, so its centre is a mean and needn't be a level. Weight in a distant band can pull a mark far out, and the centre too.", "Densities of states are of both spins, and are converged to about 5%, except beside narrow peaks and in dips. Those at the Fermi level are averaged over about 0.1 eV, so beside a steep edge they take in its tail.", "The rest of the states lies in shells that aren't named, such as most elements' outer s, or in no orbital, as between the atoms. Most metals' empty p shells aren't projected on, so their neighbours' counts and shares take in part of that weight.", "These states are calculated without spin–orbit coupling, which would split Ir 5d and W 5d."], "structure": {"cell": {"a": 5.488, "c": 4.402}, "sites": [["Ti", "1a", 0, 0, 0], ["W", "1d", "1/3", "2/3", 0.5], ["Ir", "3j", 0.5005, 0.4995, 0], ["Ir", "3k", 0.8314, 0.1686, 0.5]], "relaxed_in": "r²SCAN", "starting_structure": "a calculated one from the Open Quantum Materials Database"}, "values": {"filled_shells": {"Ti 3d": {"electrons_per_atom": 2.9, "centre_eV": -2.59, "lower_mark_eV": -6.1, "upper_mark_eV": -0.6}, "W 5d": {"electrons_per_atom": 4.9, "centre_eV": -3.78, "lower_mark_eV": -6.8, "upper_mark_eV": -1.0}, "Ir 5d": {"electrons_per_atom": 7.8, "centre_eV": -3.74, "lower_mark_eV": -6.5, "upper_mark_eV": -1.1}}, "states_at_the_fermi_level_per_eV_per_atom": 0.36, "mean_states_per_eV_per_atom_in_ranges_from_the_fermi_level": {"−1.5 to 0 eV": 0.84, "−0.3 to 0 eV": 0.38, "0 to 0.3 eV": 0.37, "0 to 1.5 eV": 0.64}, "shares_at_the_fermi_level_percent": {"Ir 5d": 75, "W 5d": 8, "Ti 3d": 5, "the rest": 12}, "states_at_the_fermi_level_per_eV_per_atom_of_its_element": {"Ti 3d": 0.15, "W 5d": 0.22, "Ir 5d": 0.36}}, "ground_state": {"method": "r²SCAN", "program": "our DFT code", "energy_above_hull_meV_per_atom": 0, "magnetic_order": "none"}, "notes_on_the_results": {"notes": ["Within 1.5 eV of the Fermi level the density of states, per eV and atom and averaged over about 0.1 eV, is highest (1.19) at −1.05 eV. Within 1.5 eV of the Fermi level it is lowest (0.36) at the Fermi level."]}, "run_times": {"this_property": ["Our DFT code, r²SCAN single point with density of states (8 atoms, 8×8×8 k-mesh, 2,940-point k-mesh for the density of states): 54 s on 4 vCPUs (AMD EPYC)."]}}